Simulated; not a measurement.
{"formula": "K2CrPuS4", "space_group": "P2/m", "property": "band gap", "method": {"name": "HSE06, without phonons or spin–orbit coupling", "program": "dft", "known_error": "We have no test on such magnets, and in our tests on four magnetic dioxides of actinides HSE06 missed the measured gap by 0.3 eV on average."}, "notes": ["The least direct gap is taken within one spin.", "HSE06 can open a false gap in a magnetic chalcogenide, pnictide or intermetallic compound of V, Cr, Fe, Co or Ni that is really a metal, or make a real gap far too wide: in one of our tests three times the measured one.", "HSE06 with spin–orbit coupling isn't set up here for magnets.", "Spin–orbit coupling, which is left out, splits a partly filled f shell, and may change this gap markedly.", "Coordinates of k are in the reciprocal axes of the conventional cell.", "The remaining notes are on the crystal's structure and ground state.", "A partly filled 5f shell has several states in r²SCAN, and a calculation can end in one that is up to 0.1 eV per atom above the lowest, with another gap and another ranking of the magnetic orders.", "r²SCAN puts the filled 5f levels of plutonium too high and the empty ones too low, which can close a gap, and then makes its magnetic order unreliable.", "r²SCAN can give a metal moments that are too large, or that the real one lacks, and can choose the wrong order."], "caution": "The crystal's structure or ground state is in some doubt; see the notes after the results.", "structure": {"cell": {"a": 6.724, "b": 3.935, "c": 7.589, "beta": 107.27}, "sites": [["K", "1a", 0, 0, 0], ["K", "1e", 0.5, 0.5, 0], ["Cr", "1f", 0, 0.5, 0.5], ["Pu", "1g", 0.5, 0, 0.5], ["S", "2m", 0.2047, 0, 0.6842], ["S", "2n", 0.2405, 0.5, 0.3007]], "relaxed_in": "r²SCAN", "starting_structure": "a calculated one from the Alexandria database"}, "values": {"band_gap_eV": 0.82, "gap_type": "indirect", "valence_top_at": "Γ", "conduction_bottom_at": "zone-boundary point k = (0.5, 0, −0.5)", "least_direct_gap_eV": 0.94, "least_direct_gap_at": "zone-boundary point k = (0.5, 0, −0.5)", "band_gap_with_spin_orbit_eV": null}, "ground_state": {"method": "r²SCAN", "program": "dft", "energy_above_hull_meV_per_atom": 78, "band_gap_eV": 0.0, "band_gap_with_spin_orbit_eV": 0.0, "magnetic_order": "ferromagnetic", "kind_of_order_is_decided_in_this_method": false}, "notes_on_the_results": {"notes": ["Both edges belong to the majority spin.", "The structure was relaxed as a metal's, since r²SCAN leaves it no gap.", "The remaining notes are on the crystal's structure and ground state.", "The ground state's moments on plutonium are the spins alone, without the orbital moments that spin–orbit coupling brings. The real moments on plutonium, and their order, may be quite different, or they may vanish.", "The magnetic order is undecided, since the lowest states are too close to rank with confidence.", "The ground state's bands, in r²SCAN, touch or overlap only slightly, and that functional can close a real gap.", "Spin–orbit coupling takes the ground state's density of states at the Fermi level from 0.04 to 0.09 per eV per atom."]}, "run_times": {"this_property": ["HSE06 single point with band energies, 3 runs (8 atoms, 80 k-points, spin-polarised): from 2.9 min (bands at 7 k-points) to 9.2 min (bands at 5 k-points) on 16 vCPUs, summing to 20 min.", "PBEsol+U single point, 6 runs (8 atoms, 18 k-points, spin-polarised): 7 to 17 s each on 4 vCPUs (Intel Xeon), summing to 78 s.", "PBEsol+U search for the lowest filling of the orbitals (8 atoms, 18 k-points, spin-polarised, light settings): 33 s on 4 vCPUs (Intel Xeon).", "Together these used 5.4 vCPU-hours."]}}